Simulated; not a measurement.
{"formula": "K2NiCl3F", "space_group": "Immm", "property": "effective masses", "method": {"name": "r²SCAN+U without spin–orbit coupling or phonons, as the bare bands' conductivity masses, averaged over each edge's carriers at 300 K", "program": "The DFT code and BoltzTraP2 26.3.1"}, "notes": ["A carrier's mass is the harmonic mean over directions.", "The distance to the next band is the least at one k-point, among the states within 0.1 eV of the edge.", "The masses are averaged over magnetic domains.", "The moments are held in their order, which a real crystal may have lost at 300 K. Another order, even of nearly the same energy, can halve or double a heavy mass.", "These masses can depend strongly on the U, and with the same U two codes differed by a quarter in one of our tests. Real carriers in such a crystal may hop as small polarons, which are left out.", "The remaining notes are on the crystal's structure and ground state.", "In our tests on five chlorides and bromides, the gap in r²SCAN with a U was up to 1.5 eV too narrow. We have tested no fluoride, whose gap may be several eV too narrow.", "r²SCAN+U can choose the wrong magnetic order, or give one to a crystal that really has none."], "caution": "Some of these results are doubtful; see the notes after them.", "values": {"electron_mass_mₑ": 14, "electron_masses_by_direction_mₑ": {"along b": 11, "along a": 12, "along c": 29}, "electron_density_of_states_mass_mₑ": 10, "effective_density_of_conduction_states_at_300_K_per_cm3": 8.3e+20, "distance_to_the_next_conduction_band_of_its_spin_eV": 0.41, "hole_mass_mₑ": 2.4, "hole_masses_by_direction_mₑ": {"along b": 1.4, "along c": 2.2, "along a": 11}, "hole_density_of_states_mass_mₑ": 3.0, "effective_density_of_valence_states_at_300_K_per_cm3": 1.3e+20, "distance_to_the_next_valence_band_of_its_spin_eV": 0.03}, "structure": {"cell": {"a": 4.076, "b": 4.879, "c": 15.768}, "sites": [["K", "4i", 0, 0, 0.3555], ["Ni", "2a", 0, 0, 0], ["Cl", "2d", 0.5, 0, 0.5], ["Cl", "4i", 0, 0, 0.1552], ["F", "2b", 0, 0.5, 0.5]], "relaxed_in": "r²SCAN+U (U = 2.4 eV on Ni)", "starting_structure": "a calculated one from the Alexandria database"}, "ground_state": {"method": "r²SCAN+U", "program": "dft", "energy_above_hull_meV_per_atom": 25, "magnetic_order": "antiferromagnetic"}, "notes_on_the_results": {"notes": ["The magnetic cell is twice as large as the crystal's primitive cell. That folds the bands, so the next band can be the same one, brought from another wavevector."], "on_the_method": {"known_error": "We have no test on magnets or on bands as narrow as its electrons', whose masses depend strongly on the functional and the U, and whose real carriers often hop as small polarons."}}, "run_times": {"this_property": ["r²SCAN+U single point with band energies, 6 runs (14 atoms, 135 k-points, spin-polarised): from 17 s (bands at 1 k-point) to 42 s (bands at 320 k-points) on 16 vCPUs, summing to 2.8 min.", "BoltzTraP2, band interpolation and Boltzmann transport (14 atoms, 16 bands, 533 irreducible k-points): 9 s on 4 vCPUs (Intel Xeon).", "Together these used 45 vCPU-minutes."]}}